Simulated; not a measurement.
{"material": "Rh₂Ge on ZnO(000-1)", "family": "contacts to zinc oxide and gallium oxide", "design": {"semiconductor": "ZnO", "face": "(000-1)", "contact": "Rh2Ge"}, "name": "Rh₂Ge on ZnO(000-1)", "semiconductor": "ZnO", "semiconductor_face": "(000-1)", "contact": "Rh2Ge", "contact_structure": "Co₂Si type", "contact_space_group": "Pnma", "spin": "none, so any magnetic order is left out", "terminating_element": null, "segregated_element": null, "method": "Periodic cells of alternating semiconductor and contact, each with two interfaces and its own orientation of the contact, which takes the strain. The learned potential PET-MAD chose each cell's endings and arrangement. Our DFT code then relaxed all but the semiconductor's middle in r²SCAN (PAW, 480 eV). A barrier joins r²SCAN's Fermi level to the bulk's HSE06 band edges through the electrostatic potential in that middle, with spin–orbit coupling in the valence edge. It is the named face's, and the interface energy is the mean of that face's and the opposite one's. The interface energy is against the bulk semiconductor and the strained contact, whose strain energy is the learned potential's, at the chemical potentials given, which are in the middle of any range that is left free, and against the pure element for any added atoms. That with no reservoir has each cell at the potentials that favour it least, of those that the two crystals allow. A relaxation has settled once its forces are under 0.12 eV/Å and the next step promises under 0.03 eV, or once they are under 0.35 eV/Å and two steps have gained under 0.03 eV.", "check_against_measurements": {"summary": "This method failed its comparison with measurements on such contacts. Against published electron barriers of 28 contacts on ZnO and β-Ga₂O₃, it was 0.57 eV off (root mean square), and 0.28 eV too low on average. The difference between two contacts was 0.75 eV off, which is worse than the 0.25 eV of predicting none, as it makes barriers vary with the metal far more than measured ones do. Compounds and interface energies are unchecked. That comparison came before the search was made to favour stoichiometric faces, and a rerun of most of its cases was still worse than predicting none. The calculated gaps of ZnO and β-Ga₂O₃ are only 2.50 and 4.19 eV, against a measured 3.35 (as quoted in Allen's thesis, University of Canterbury, 2008) and 4.88 (as quoted by Mock et al., Physical Review B 96, 245205, 2017), so hole barriers are probably too low. So these values are this method's, and aren't known to be a real contact's.", "properties": {}}, "notes": ["with one cell, the barrier is that of the arrangement found, and another search could give a different one", "on this polar face the barrier is rough, as the potential's slope in the semiconductor's middle is followed in a straight line to the face", "every interface is clean and at 0 K; the search lets the outer 3 to 4 Å of each crystal mix, which for a reactive metal can take up most or all of the contact, as that may be only 11 Å thick", "the search is short and can miss the lowest arrangement, and the barriers have no image lowering or band bending", "the k-mesh is shifted to leave out the zone's centre, so states at a band's very edge aren't sampled; a negative barrier means that the Fermi level lies in the band, and its size is rough", "VASP supplied the band edges' small steps from the k-mesh to the true extrema, and the spin–orbit shift", "in choosing the cells, any more or less O than a stoichiometric face has was priced at whichever end of the semiconductor's range of chemical potentials favours it least", "the search could add or remove outer atoms, so the element that meets the contact needn't be the one that usually ends this face"], "caution": "Some of these results are doubtful; see the notes after them.", "electron_barrier_eV": 0.04, "hole_barrier_eV": 2.46, "hse06_band_gap_eV": 2.5, "interface_energy_J_per_m2": 1.42, "interface_energy_with_no_reservoir_J_per_m2": 1.73, "values_are": "means over the cells", "cells_without_a_result": 0, "barrier_standard_error_eV": 0.27, "barrier_standard_error_is": "from the 0.27 eV by which such a contact's cells usually scatter", "chemical_potentials_against_the_elements_eV": {"Zn": -1.64, "O": -1.64, "Rh": -0.35, "Ge": -0.7}, "cells": [{"contact_face": "(100)", "contact_strains_percent": [6.9, -2.1], "area_angstrom2": 63.6, "formula": "Ge21O63Rh35Zn63", "electron_barrier_eV": 0.04, "hole_barrier_eV": 2.46, "interface_energy_J_per_m2": 1.42, "rough_electron_barrier_at_the_opposite_face_eV": 0.13, "k_mesh": [4, 4, 1], "largest_force_eV_per_angstrom": 0.075, "relaxation_settled": true, "thickest_mixed_layer_angstrom": 0.0, "contact_atoms": 56, "contact_atoms_over_3.6_angstrom_from_the_semiconductors": 37, "structure_from_the_learned_potential": {"lattice_angstrom": [[6.478, 5.61, 0.0], [-8.097, 2.805, 0.0], [6.808, 1.238, 36.659]], "species": ["Ge", "Rh", "Ge", "Rh", "Rh", "Rh", "Rh", "Rh", "Rh", "Rh", "Ge", "Ge", "Ge", "Ge", "Rh", "Rh", "Zn", "Zn", "Zn", "Zn", "Zn", "Zn", "Zn", "O", "O", "O", "O", "O", "O", "O", "Zn", "Zn", "Zn", "Zn", "Zn", "Zn", "Zn", "O", "O", "O", "O", "O", "O", "O", "Zn", "Zn", "Zn", "Zn", "Zn", "Zn", "Zn", "O", "O", "O", "O", "O", "O", "O", "Zn", "Zn", "Zn", "Zn", "Zn", "Zn", "Zn", "O", "O", "O", "O", "O", "O", "O", "Zn", "Zn", "Zn", "Zn", "Zn", "Zn", "Zn", "O", "O", "O", "O", "O", "O", "O", "Zn", "Zn", "Zn", "Zn", "Zn", "Zn", "Zn", "O", "O", "O", "O", "O", "O", "O", "Zn", "Zn", "Zn", "Zn", "Zn", "Zn", "Zn", "O", "O", "O", "O", "O", "O", "O", "Zn", "Zn", "Zn", "Zn", "Zn", "Zn", "Zn", "O", "O", "O", "O", "O", "O", "O", "Zn", "Zn", "Zn", "O", "Zn", "Zn", "Zn", "Zn", "O", "O", "O", "O", "O", "O", "Ge", "Ge", "Ge", "Ge", "Rh", "Ge", "Rh", "Rh", "Rh", "Rh", "Rh", "Rh", "Rh", "Rh", "Ge", "Ge", "Ge", "Ge", "Rh", "Rh", "Rh", "Rh", "Rh", "Rh", "Rh", "Rh", "Ge", "Ge", "Ge", "Ge", "Rh", "Rh", "Rh", "Rh", "Rh", "Rh", "Rh", "Rh", "Ge", "Ge"], "cartesian_positions_angstrom": [[-0.096, 1.46, -15.479], [-1.708, 3.289, -15.555], [3.132, 4.296, -15.462], [1.501, 6.198, -15.391], [-3.384, 5.279, -14.461], [-6.741, 2.589, -14.438], [0.832, 3.674, -14.275], [4.11, 6.439, -14.271], [-4.125, 2.722, -13.448], [-0.814, 5.684, -13.376], [-5.709, 4.632, -13.284], [-2.464, 7.543, -13.169], [-1.759, 3.422, -13.137], [1.603, 6.029, -12.964], [-0.113, 1.553, -12.85], [3.212, 4.16, -12.887], [1.577, 2.801, -10.873], [-4.804, 2.822, -10.874], [-0.055, 5.63, -10.801], [-3.254, 5.648, -10.812], [3.212, 5.596, -10.708], [-8.082, 2.856, -10.72], [-1.556, 2.739, -10.686], [3.206, 3.695, -10.093], [-3.187, 3.779, -10.17], [-6.415, 3.738, -10.127], [-1.652, 6.582, -10.121], [1.59, 6.577, -10.109], [0.03, 3.772, -10.106], [-1.666, 0.9, -10.036], [-6.453, 3.748, -8.138], [1.61, 6.564, -8.126], [-3.232, 3.757, -8.164], [3.227, 3.73, -8.098], [-1.624, 6.556, -8.124], [0.017, 3.756, -8.119], [-1.628, 0.931, -8.053], [-1.618, 2.824, -7.527], [-8.077, 2.816, -7.515], [3.217, 5.605, -7.504], [-3.236, 5.616, -7.52], [-4.835, 2.822, -7.52], [-0.005, 5.626, -7.515], [1.612, 2.8, -7.5], [-4.852, 2.811, -5.532], [-3.238, 5.61, -5.528], [-1.62, 2.815, -5.532], [-0.002, 5.616, -5.526], [0.007, 0.003, -5.523], [1.616, 2.804, -5.515], [3.232, 5.611, -5.513], [-6.471, 3.74, -4.91], [3.24, 3.74, -4.911], [-3.236, 3.745, -4.911], [-1.621, 6.549, -4.912], [-1.618, 0.941, -4.919], [-0.001, 3.747, -4.912], [1.616, 6.553, -4.912], [-6.478, 3.74, -2.929], [3.239, 3.74, -2.929], [-3.239, 3.74, -2.929], [-1.619, 6.545, -2.929], [-1.619, 0.935, -2.929], [0.0, 3.74, -2.929], [1.619, 6.545, -2.929], [-4.858, 2.805, -2.296], [-3.239, 5.61, -2.296], [-1.619, 2.805, -2.296], [0.0, 5.61, -2.296], [0.0, 0.0, -2.296], [1.619, 2.805, -2.296], [3.239, 5.61, -2.296], [-4.858, 2.805, -0.316], [-3.239, 5.61, -0.316], [-1.619, 2.805, -0.316], [0.0, 5.61, -0.316], [0.0, 0.0, -0.316], [1.619, 2.805, -0.316], [3.239, 5.61, -0.316], [-6.478, 3.74, 0.316], [3.239, 3.74, 0.316], [-3.239, 3.74, 0.316], [-1.619, 6.545, 0.316], [-1.619, 0.935, 0.316], [0.0, 3.74, 0.316], [1.619, 6.545, 0.316], [-6.478, 3.74, 2.296], [3.239, 3.74, 2.296], [-3.239, 3.74, 2.296], [-1.619, 6.545, 2.296], [-1.619, 0.935, 2.296], [0.0, 3.74, 2.296], [1.619, 6.545, 2.296], [-4.858, 2.805, 2.929], [-3.239, 5.61, 2.929], [-1.619, 2.805, 2.929], [0.0, 5.61, 2.929], [0.0, 0.0, 2.929], [1.619, 2.805, 2.929], [3.239, 5.61, 2.929], [-4.858, 2.797, 4.894], [-3.242, 5.602, 4.899], [-1.63, 2.799, 4.906], [0.003, 5.614, 4.906], [-0.005, -0.004, 4.895], [1.623, 2.794, 4.906], [3.235, 5.61, 4.897], [-6.476, 3.722, 5.543], [3.242, 3.745, 5.539], [-3.252, 3.737, 5.552], [-1.628, 6.544, 5.535], [-1.621, 0.924, 5.547], [-0.002, 3.736, 5.506], [1.627, 6.548, 5.56], [3.253, 3.766, 7.503], [-6.471, 3.684, 7.505], [-1.61, 0.906, 7.514], [-3.274, 3.729, 7.521], [-1.639, 6.554, 7.5], [1.634, 6.555, 7.53], [-0.012, 3.738, 7.472], [-0.005, 5.62, 8.07], [1.637, 2.779, 8.039], [-1.639, 2.791, 8.078], [-3.254, 5.603, 8.168], [0.008, -0.007, 8.207], [3.238, 5.616, 8.225], [-4.865, 2.796, 8.27], [1.545, 2.795, 9.963], [-0.114, 5.554, 10.032], [-1.52, 2.746, 10.036], [0.02, 3.734, 10.529], [-3.171, 5.589, 10.124], [6.464, 5.551, 10.2], [3.269, 5.718, 10.195], [-4.867, 2.78, 10.25], [-1.627, 6.512, 10.776], [3.21, 3.722, 10.698], [-1.568, 0.958, 10.788], [-3.176, 3.699, 10.765], [1.512, 6.477, 10.814], [-6.477, 3.806, 10.855], [2.928, 3.73, 12.51], [-2.605, 3.547, 12.635], [1.021, 6.225, 12.71], [1.441, 1.35, 12.766], [-1.087, 1.583, 12.977], [-2.775, 7.46, 13.345], [-1.271, 5.522, 13.213], [-4.696, 2.752, 13.596], [0.868, 3.665, 13.636], [3.177, 5.777, 13.789], [-3.95, 5.361, 14.2], [-0.78, 8.09, 14.419], [-2.241, 3.216, 15.063], [0.934, 6.082, 15.33], [-0.634, 1.45, 15.413], [2.519, 4.14, 15.525], [-4.656, 2.813, 15.972], [-1.493, 5.544, 15.664], [1.794, 1.841, 15.962], [5.014, 4.669, 15.946], [3.322, 6.683, 16.749], [-0.017, 3.844, 16.769], [-3.55, 4.821, 16.994], [-0.435, 7.633, 17.084], [-0.544, 1.247, 17.866], [2.705, 4.077, 17.914], [-2.129, 3.126, 18.104], [1.065, 5.903, 18.067], [1.904, 1.708, 18.417], [5.151, 4.501, 18.405], [-4.577, 2.616, 18.666], [-1.345, 5.486, 18.727], [3.68, 6.236, 19.463], [0.402, 3.411, 19.491], [-4.042, 5.189, 19.68], [-0.718, 8.117, 19.72], [-2.252, 3.196, 20.592], [1.019, 6.05, 20.598], [-0.631, 1.358, 20.779], [2.604, 4.177, 20.713]]}, "structure_relaxed_in_r2scan": {"lattice_angstrom": [[6.478, 5.61, 0.0], [-8.097, 2.805, 0.0], [6.833, 1.194, 36.599]], "species": ["Ge", "Rh", "Ge", "Rh", "Rh", "Rh", "Rh", "Rh", "Rh", "Rh", "Ge", "Ge", "Ge", "Ge", "Rh", "Rh", "Zn", "Zn", "Zn", "Zn", "Zn", "Zn", "Zn", "O", "O", "O", "O", "O", "O", "O", "Zn", "Zn", "Zn", "Zn", "Zn", "Zn", "Zn", "O", "O", "O", "O", "O", "O", "O", "Zn", "Zn", "Zn", "Zn", "Zn", "Zn", "Zn", "O", "O", "O", "O", "O", "O", "O", "Zn", "Zn", "Zn", "Zn", "Zn", "Zn", "Zn", "O", "O", "O", "O", "O", "O", "O", "Zn", "Zn", "Zn", "Zn", "Zn", "Zn", "Zn", "O", "O", "O", "O", "O", "O", "O", "Zn", "Zn", "Zn", "Zn", "Zn", "Zn", "Zn", "O", "O", "O", "O", "O", "O", "O", "Zn", "Zn", "Zn", "Zn", "Zn", "Zn", "Zn", "O", "O", "O", "O", "O", "O", "O", "Zn", "Zn", "Zn", "Zn", "Zn", "Zn", "Zn", "O", "O", "O", "O", "O", "O", "O", "Zn", "Zn", "Zn", "O", "Zn", "Zn", "Zn", "Zn", "O", "O", "O", "O", "O", "O", "Ge", "Ge", "Ge", "Ge", "Rh", "Ge", "Rh", "Rh", "Rh", "Rh", "Rh", "Rh", "Rh", "Rh", "Ge", "Ge", "Ge", "Ge", "Rh", "Rh", "Rh", "Rh", "Rh", "Rh", "Rh", "Rh", "Ge", "Ge", "Ge", "Ge", "Rh", "Rh", "Rh", "Rh", "Rh", "Rh", "Rh", "Rh", "Ge", "Ge"], "cartesian_positions_angstrom": [[-0.092, 1.464, -15.433], [-1.702, 3.302, -15.524], [3.148, 4.284, -15.424], [1.524, 6.19, -15.423], [-3.364, 5.319, -14.399], [-6.742, 2.584, -14.408], [0.856, 3.679, -14.256], [4.106, 6.447, -14.256], [-4.111, 2.747, -13.479], [-0.799, 5.668, -13.394], [-5.699, 4.651, -13.317], [-2.462, 7.554, -13.221], [-1.748, 3.427, -13.122], [1.603, 6.056, -13.006], [-0.113, 1.566, -12.854], [3.21, 4.198, -12.89], [1.567, 2.786, -10.893], [-4.803, 2.812, -10.911], [-0.061, 5.616, -10.843], [-3.257, 5.636, -10.804], [3.195, 5.569, -10.686], [-8.098, 2.853, -10.74], [-1.542, 2.71, -10.713], [3.197, 3.664, -10.084], [-3.178, 3.756, -10.189], [-6.421, 3.714, -10.145], [-1.651, 6.577, -10.137], [1.576, 6.573, -10.124], [0.034, 3.767, -10.109], [-1.681, 0.886, -10.029], [-6.455, 3.739, -8.166], [1.603, 6.562, -8.148], [-3.23, 3.748, -8.193], [3.222, 3.719, -8.104], [-1.624, 6.55, -8.148], [0.017, 3.752, -8.134], [-1.631, 0.925, -8.056], [-1.618, 2.82, -7.523], [-8.078, 2.808, -7.514], [3.207, 5.597, -7.503], [-3.235, 5.606, -7.522], [-4.834, 2.818, -7.524], [-0.008, 5.622, -7.513], [1.607, 2.786, -7.496], [-4.851, 2.811, -5.544], [-3.236, 5.607, -5.539], [-1.62, 2.815, -5.539], [-0.002, 5.615, -5.534], [0.008, 0.0, -5.531], [1.615, 2.799, -5.521], [3.229, 5.609, -5.52], [-6.471, 3.735, -4.905], [3.24, 3.736, -4.909], [-3.237, 3.742, -4.906], [-1.623, 6.546, -4.908], [-1.619, 0.938, -4.917], [-0.001, 3.745, -4.908], [1.615, 6.553, -4.907], [-6.478, 3.74, -2.929], [3.239, 3.74, -2.929], [-3.239, 3.74, -2.929], [-1.619, 6.545, -2.929], [-1.619, 0.935, -2.929], [0.0, 3.74, -2.929], [1.619, 6.545, -2.929], [-4.858, 2.805, -2.296], [-3.239, 5.61, -2.296], [-1.619, 2.805, -2.296], [0.0, 5.61, -2.296], [0.0, 0.0, -2.296], [1.619, 2.805, -2.296], [3.239, 5.61, -2.296], [-4.858, 2.805, -0.316], [-3.239, 5.61, -0.316], [-1.619, 2.805, -0.316], [0.0, 5.61, -0.316], [0.0, 0.0, -0.316], [1.619, 2.805, -0.316], [3.239, 5.61, -0.316], [-6.478, 3.74, 0.316], [3.239, 3.74, 0.316], [-3.239, 3.74, 0.316], [-1.619, 6.545, 0.316], [-1.619, 0.935, 0.316], [0.0, 3.74, 0.316], [1.619, 6.545, 0.316], [-6.478, 3.74, 2.296], [3.239, 3.74, 2.296], [-3.239, 3.74, 2.296], [-1.619, 6.545, 2.296], [-1.619, 0.935, 2.296], [0.0, 3.74, 2.296], [1.619, 6.545, 2.296], [-4.858, 2.805, 2.929], [-3.239, 5.61, 2.929], [-1.619, 2.805, 2.929], [0.0, 5.61, 2.929], [0.0, 0.0, 2.929], [1.619, 2.805, 2.929], [3.239, 5.61, 2.929], [-4.858, 2.8, 4.893], [-3.244, 5.608, 4.9], [-1.629, 2.805, 4.916], [0.003, 5.616, 4.915], [-0.002, -0.0, 4.898], [1.622, 2.797, 4.913], [3.235, 5.614, 4.897], [-6.474, 3.723, 5.542], [3.242, 3.749, 5.537], [-3.257, 3.744, 5.548], [-1.63, 6.547, 5.532], [-1.621, 0.925, 5.538], [0.0, 3.739, 5.512], [1.629, 6.554, 5.556], [3.251, 3.772, 7.505], [-6.464, 3.687, 7.512], [-1.614, 0.906, 7.51], [-3.285, 3.742, 7.522], [-1.648, 6.557, 7.503], [1.636, 6.568, 7.532], [-0.002, 3.744, 7.495], [-0.005, 5.638, 8.049], [1.648, 2.776, 8.042], [-1.65, 2.795, 8.036], [-3.26, 5.61, 8.181], [0.007, -0.001, 8.192], [3.234, 5.62, 8.223], [-4.861, 2.8, 8.29], [1.561, 2.807, 9.979], [-0.12, 5.581, 10.02], [-1.531, 2.751, 9.996], [0.009, 3.747, 10.432], [-3.192, 5.605, 10.146], [6.468, 5.565, 10.192], [3.262, 5.734, 10.198], [-4.862, 2.785, 10.281], [-1.634, 6.528, 10.774], [3.199, 3.752, 10.741], [-1.57, 0.971, 10.757], [-3.16, 3.704, 10.779], [1.501, 6.477, 10.839], [-6.471, 3.812, 10.858], [2.882, 3.835, 12.552], [-2.608, 3.548, 12.621], [1.044, 6.206, 12.721], [1.44, 1.348, 12.758], [-1.063, 1.59, 12.954], [-2.786, 7.477, 13.346], [-1.273, 5.524, 13.207], [-4.709, 2.76, 13.583], [0.829, 3.63, 13.646], [3.217, 5.879, 13.823], [-3.985, 5.388, 14.154], [-0.8, 8.106, 14.421], [-2.252, 3.211, 15.022], [0.912, 6.059, 15.287], [-0.658, 1.46, 15.411], [2.51, 4.15, 15.491], [-4.683, 2.792, 15.961], [-1.502, 5.539, 15.661], [1.785, 1.835, 15.957], [4.998, 4.663, 15.938], [3.325, 6.703, 16.747], [-0.048, 3.833, 16.76], [-3.548, 4.796, 16.966], [-0.435, 7.597, 17.068], [-0.519, 1.245, 17.858], [2.731, 4.076, 17.87], [-2.134, 3.108, 18.053], [1.071, 5.884, 18.012], [1.923, 1.698, 18.398], [5.172, 4.494, 18.388], [-4.578, 2.603, 18.654], [-1.343, 5.467, 18.734], [3.701, 6.215, 19.455], [0.446, 3.403, 19.465], [-4.005, 5.178, 19.634], [-0.709, 8.074, 19.7], [-2.223, 3.171, 20.528], [1.049, 6.002, 20.55], [-0.599, 1.336, 20.69], [2.64, 4.136, 20.631]]}}], "notes_on_the_results": {"notes": ["at electron barriers under 0.37 eV the Fermi level is inside r²SCAN's own conduction band, whose electrons may hold the barrier up", "the search could add or remove atoms at the chemical potentials given, as if from a reservoir, and the interface energy includes what that gained; had the two crystals been their only source, with pure elements left over, the same cells would give 1.73 J/m², or less if those elements reacted in turn"]}, "run_times": ["structure search with the learned potential PET-MAD (182 atoms): 571 s on 16 vCPUs (Intel Xeon).", "r²SCAN relaxation in our DFT code (182 atoms): 311 s on 16 vCPUs (AMD EPYC).", "r²SCAN single point in our DFT code (182 atoms): 933 s on 16 vCPUs (AMD EPYC)."]}